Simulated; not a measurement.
{"formula": "YScNiCu", "space_group": "Amm2", "property": "relaxed structure and formation energy", "method": {"name": "r²SCAN", "program": "dft", "known_error": "On alloys and other crystals with few anions or none in our tests, it missed measured formation enthalpies by 0.05 eV per atom and volumes by 1.5% on average. Its competing phases and elements may have used any of our builds. Put on one zero, their energies agreed within 0.13 meV per atom in nine of ten, but about one magnetic run in fifty ended in another state."}, "notes": ["A learned potential took the relaxation's first steps, and DFT finished it. No distortion of lower symmetry was looked for, except any that an order of spins or orbitals brings, so the crystal may be unstable against one.", "The hull is built from a list of measured and predicted phases of these elements, in the same method. Most of those were relaxed by a learned potential and then loosely by DFT, which in a few left the potential's cell as it was.", "In our tests the cohesive energies of 22 transition metals missed by 0.4 eV per atom on average, and a compound carries its elements' errors in proportion.", "The states at the Fermi level are averaged over about 0.1 eV.", "Our list of phases has no other structure of this formula, so none was compared."], "structure": {"cell": {"a": 4.284, "b": 3.581, "c": 9.829}, "sites": [["Y", "2a", 0, 0, 0], ["Sc", "2b", 0.5, 0, 0.2802], ["Ni", "2a", 0, 0, 0.719], ["Cu", "2b", 0.5, 0, 0.5761]], "relaxed_in": "r²SCAN", "before_relaxation": {"source": "a calculated one from the Alexandria database", "space_group": "Amm2", "cell": {"a": 4.32, "b": 3.564, "c": 9.951}, "sites": [["Y", "2a", 0, 0, 0], ["Sc", "2b", 0.5, 0, 0.2809], ["Ni", "2a", 0, 0, 0.7201], ["Cu", "2b", 0.5, 0, 0.5745]]}}, "values": {"formation_energy_eV_per_atom": -0.299, "energy_above_hull_meV_per_atom": 56, "cohesive_energy_eV_per_atom": 4.47, "band_gap_eV": 0.0, "states_at_fermi_level_per_eV_per_atom": 0.63, "unenhanced_sommerfeld_coefficient_mJ_per_K2_per_mol_of_atoms": 1.49, "density_g_per_cm3": 5.64, "volume_Å3_per_atom": 18.85, "magnetic_order": "none", "dimensions_of_bonding": 3, "is_polar": true, "nearest_neighbours_Å": {"Ni–Cu": 2.56, "Sc–Cu": 2.69, "Y–Ni": 2.76}, "neighbours": {"Y": "3 Ni (1 at 2.76 and 2 at 2.80 Å), 4 Cu at 2.89 Å, 6 Sc (2 at 3.49 and 4 at 3.53 Å) and 2 Y at 3.58 Å", "Sc": "3 Cu (2 at 2.69 and 1 at 2.91 Å), 4 Ni at 2.86 Å, 6 Y (2 at 3.49 and 4 at 3.53 Å) and 2 Sc at 3.58 Å", "Ni": "2 Cu at 2.56 Å, 3 Y (1 at 2.76 and 2 at 2.80 Å) and 4 Sc at 2.86 Å", "Cu": "2 Ni at 2.56 Å, 3 Sc (2 at 2.69 and 1 at 2.91 Å) and 4 Y at 2.89 Å"}, "shortest_distances_of_other_pairs_Å": {"Ni–Ni": 3.58, "Cu–Cu": 3.58}, "lowest_mixture_of_other_formulas": [{"formula": "YCu", "space_group": "Pnma", "share_of_atoms": 0.5, "formation_energy_eV_per_atom": -0.242, "structure_is_from": "the Materials Project"}, {"formula": "ScNi", "space_group": "Pm-3m", "share_of_atoms": 0.5, "formation_energy_eV_per_atom": -0.466, "structure_is_from": "the Materials Project"}], "energy_above_that_mixture_meV_per_atom": 56}, "notes_on_the_results": {"notes": ["The formation energy is relative to hcp Y (ferromagnetic in r²SCAN, unlike the real metal; the moments lower that metal by about 40 meV per Y atom), hcp Sc (ferromagnetic in r²SCAN, unlike the real metal; the moments lower that metal by about 40 meV per Sc atom), ferromagnetic fcc Ni and fcc Cu.", "No lower state came from starting with parallel or opposed spins."]}, "run_times": {"relaxation_and_ground_state": ["The learned potential PET-OMat, first guess at the structure, which DFT may not use (4 atoms): 7 s on 4 vCPUs (Intel Xeon).", "r²SCAN single point, 13 runs: from 8 s (4 atoms, 432 k-points, light settings) to 40 s (8 atoms, 240 k-points, spin-polarised, light settings) on 4 vCPUs (AMD EPYC), summing to 4.2 min.", "r²SCAN relaxation (4 atoms, 480 k-points, 6 steps): 21 s on 4 vCPUs (AMD EPYC).", "r²SCAN relaxation (4 atoms, 3,000 k-points, 6 steps): 33 s on 16 vCPUs (AMD EPYC).", "r²SCAN single point with band energies (4 atoms, 576 k-points, bands at 456 k-points): 29 s on 4 vCPUs (AMD EPYC).", "Together these used 29 vCPU-minutes."]}}